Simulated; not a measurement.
{"formula": "KCOF3", "space_group": "P2_1/c", "property": "refractive index and optical absorption", "method": {"name": "r²SCAN by independent particles, moved to HSE06's gap, without excitons, local fields, phonons or spin–orbit coupling", "program": "dft", "known_error": "In our tests on 54 crystals with direct gaps over 1.2 eV, it missed the refractive index measured below the gap by 3% on average, while Abbe numbers were about a quarter too high, and absorption near the edge was often only half the measured."}, "notes": ["The onsets share the error of HSE06's gap. In our tests on 19 crystals other than halides to which it gave over 6 eV, HSE06 missed the measured gap, mostly an edge of absorption, by 0.65 eV on average, and was usually too narrow.", "The remaining notes are on the crystal's structure and ground state.", "The gap of a halide in r²SCAN is typically 25 to 35% too narrow, by our tests."], "values": {"refractive_index_at_long_wavelengths": 1.42, "electronic_permittivity": 2.0, "refractive_index_at_589_nm": 1.42, "refractive_index_at_589_nm_by_polarisation": {"nearly perpendicular to the ab plane": 1.41, "along b": 1.42, "at 5° from a": 1.44}, "birefringence_at_long_wavelengths": 0.03, "birefringence_at_589_nm": 0.032, "abbe_number": 110, "onset_of_direct_absorption_at_1_per_μm_eV": 8.74, "onset_above_band_gap_eV": 0.11, "onset_of_direct_absorption_at_10_per_μm_eV": 10.59, "direct_absorption_at_589_nm_per_μm": 0, "efficiency_of_an_ideal_solar_cell_0.5_μm_thick_by_direct_absorption_percent": 0.0}, "structure": {"cell": {"a": 5.53, "b": 7.068, "c": 8.42, "beta": 91.02}, "sites": [["K", "4e", 0.228, 0.1548, 0.1738], ["C", "4e", 0.2379, 0.6979, 0.0765], ["O", "4e", 0.0558, 0.705, 0.5892], ["F", "4e", 0.277, 0.5586, 0.1948], ["F", "4e", 0.2629, 0.5955, 0.9358], ["F", "4e", 0.463, 0.7005, 0.5848]], "relaxed_in": "r²SCAN", "starting_structure": "a calculated one from the Materials Project"}, "ground_state": {"method": "r²SCAN", "program": "dft", "energy_above_hull_meV_per_atom": 7, "magnetic_order": "none"}, "notes_on_the_results": {"notes": ["Every transition is moved up by 1.17 eV, which makes the least direct gap 8.64 eV, as in HSE06. That is also its band gap, to within 0.02 eV.", "The transition across r²SCAN's least direct gap, at Γ, is weak: its Kane energy 2|p|²/m is 0.66 eV, as a mean over polarisations. That is summed over the 2 transitions within about 0.03 eV of the lowest. The first transition at that point whose mean Kane energy is 1 eV or more lies 0.09 eV higher.", "Some polarisation reaches 1 per μm at 8.72 eV, and at 8.84 eV all of them do, a spread of 0.13 eV. The first polarisation lies along b and the last at 7° from a, 90° apart.", "Up to 16 eV, the mean ε₂, smoothed by 0.1 eV, has peaks of 1.7 at 11.7 eV, 2.1 at 12.4 eV and 1.9 at 13.1 eV."]}, "run_times": {"this_property": ["HSE06 single point with band energies (24 atoms, 24 k-points, bands at 4 k-points): 15 s on 16 vCPUs (Intel Xeon).", "r²SCAN single point with independent-particle optics (24 atoms, 48 k-points, 24-point k-mesh for the optics, 161 bands, k·p interpolation between the k-points): 79 s on 4 vCPUs (Intel Xeon).", "r²SCAN single point with independent-particle optics (24 atoms, 48 k-points, 1 k-point for the optics, 54 empty bands): 36 s on 4 vCPUs (Intel Xeon).", "Together these used 12 vCPU-minutes."]}}